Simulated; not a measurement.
{"formula": "Cd5(PO4)3Cl", "space_group": "P6_3/m", "property": "Bader charges", "method": {"name": "r²SCAN, with Bader's analysis of the density", "program": "our DFT code", "known_error": "In our tests on over 100 crystals, our DFT code's and VASP's mean charges of an element differed by 0.01 e in the median, and by about 0.3 e at most, in perchlorates, where our DFT code's match a calculation with all the electrons."}, "notes": ["A Bader charge is not an oxidation state: in a salt it's usually smaller, and in an alloy it also counts how the atoms share the space.", "Our own script averages the atoms' charges, and gives any maximum of the density on a bond between two like atoms of a non-metal or metalloid to those atoms.", "The remaining notes are on the crystal's structure and ground state.", "The gap in r²SCAN is typically 20 to 30% too narrow, by our tests."], "values": {"mean_charges_e": {"Cd": 1.43, "P": 3.86, "O": -1.51, "Cl": -0.61}, "mean_basin_volumes_Å3": {"Cd": 14.2, "P": 2.8, "O": 13.6, "Cl": 24.2}}, "structure": {"cell": {"a": 9.753, "c": 6.493}, "sites": [["Cd", "4f", "1/3", "2/3", 0.0049], ["Cd", "6h", 0.2745, 0.024, 0.25], ["P", "6h", 0.4053, 0.3783, 0.25], ["O", "6h", 0.149, 0.6441, 0.25], ["O", "6h", 0.5429, 0.1334, 0.25], ["O", "12i", 0.0765, 0.3459, 0.5597], ["Cl", "2a", 0, 0, 0.25]], "relaxed_in": "r²SCAN", "starting_structure": "a measured one from the Crystallography Open Database"}, "ground_state": {"method": "r²SCAN", "program": "our DFT code", "energy_above_hull_meV_per_atom": 0, "magnetic_order": "none"}, "run_times": {"this_property": ["Our DFT code, r²SCAN single point with Bader charges (42 atoms, 96 k-points): 27 s on 16 vCPUs (AMD EPYC)."]}}